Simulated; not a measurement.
{"formula": "CaAg3F12", "space_group": "R-3c", "property": "Bader charges", "method": {"name": "r²SCAN, with Bader's analysis of the density", "program": "our DFT code", "known_error": "In our tests on over 100 crystals, our DFT code's and VASP's mean charges of an element differed by 0.01 e in the median, and by about 0.3 e at most, in perchlorates, where our DFT code's match a calculation with all the electrons."}, "notes": ["Sites are numbered by element in the order of the structure's list, and are given only where an element's atoms differ by 0.05 e or more.", "A Bader charge is not an oxidation state: in a salt it's usually smaller, and in an alloy it also counts how the atoms share the space.", "Our own script averages the atoms' charges, and gives any maximum of the density on a bond between two like atoms of a non-metal or metalloid to those atoms.", "Electrons between the atoms, as in an electride, count as an atom's unless the density has a maximum there.", "The remaining notes are on the crystal's structure and ground state.", "Without a U, r²SCAN can turn an insulating oxide or halide with moments into a metal.", "r²SCAN can give a metal moments that are too large, or that the real one lacks, and can choose the wrong order."], "structure": {"cell": {"a": 11.001, "c": 15.202}, "sites": [["Ag", "18e", 0.3463, 0, 0.25], ["Ca", "6b", 0, 0, 0], ["F", "36f", 0.0343, 0.5111, 0.9145], ["F", "36f", 0.0686, 0.1932, 0.5805]], "relaxed_in": "r²SCAN", "starting_structure": "a calculated one from the Alexandria database"}, "values": {"mean_charges_e": {"Ag": 1.59, "Ca": 1.71, "F": -0.54}, "charges_of_unlike_sites_e": {"F1": -0.47, "F2": -0.6}, "mean_basin_volumes_Å3": {"Ag": 16.0, "Ca": 11.8, "F": 15.8}}, "ground_state": {"method": "r²SCAN", "program": "our DFT code", "energy_above_hull_meV_per_atom": 96, "magnetic_order": "ferromagnetic", "kind_of_order_is_decided_in_this_method": false}, "notes_on_the_results": {"notes": ["The basins leave out 6% of the cell, where the density is under 0.001 electrons per bohr³.", "The remaining notes are on the crystal's structure and ground state.", "The ground state's Fermi level lies less than 0.1 eV below a gap of about 2.1 eV, with 2 holes between them for every 32 atoms."]}, "run_times": {"this_property": ["Our DFT code, r²SCAN single point with Bader charges (32 atoms, 196 k-points, spin-polarised): 64 s on 16 vCPUs (AMD EPYC)."]}}